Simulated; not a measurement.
{"fragment": "CF3C(O)2CHC(O)CFO", "formula": "C5HO4F4", "face": "Cu(111)", "about": "Part of a network of reactions for the thermal atomic layer deposition of Cu on itself. The slab was cut from the crystal at rev-vdW-DF2's lattice (a = 3.608 Å), and is 6.2 Å thick, with its lowest 50% of atoms held. In rev-vdW-DF2's tests of this slab with Cl, CO and an adatom, a finer k-mesh than the energies' moved an energy of adsorption by up to 0.02 eV (1.4%), a wider cell (where the site was the same) by 0.03 eV (2.2%), and more held layers by 0.04 eV (3.0%), where the percentages are of those energies' mean size.", "method": "Plane-wave PAW DFT. rev-vdW-DF2 made the structures and vibrations, from starts that learned potentials proposed, and r²SCAN+rVV10, optB88-vdW and RPBE are single points on those structures. optB88-vdW is close kin to rev-vdW-DF2, so their agreement shows little, and RPBE has no dispersion, so it binds large fragments too weakly. A star marks what is adsorbed. Each fragment is alone in its cell on a clean face, where a film that grows is crowded and rough. Energies are electronic, with no zero-point energy unless they say so. The slab is Cu100, with its lowest 50 atoms held, in a cell of 1.41 nm² by 25 Å, with a dipole correction. Its k-mesh is 2×2 shifted for structures and 3×3 shifted for energies, which are extrapolated from a Gaussian smearing of 0.2 eV. Each energy had a search for lower electronic states. rev-vdW-DF2's also tested for a magnet, and the other methods have spin only where it found one. Free molecules and solids were relaxed in rev-vdW-DF2 too, in cells and meshes of their own, and each method has one cutoff for them and the slab. Atoms count as bonded within 1.22 times the sum of their covalent radii plus 0.1 Å, and hollows of different stacking aren't told apart. Wavenumbers are with the slab held still, so by the reduced mass the stretch of a bond to one of its atoms is too low, by up to about half where that atom is much the lighter.", "search": "The learned potential PET-MAD relaxed 112 starts, which were made by docking it at random sites. It then tried 96 changes to the lowest. Another learned potential relaxed 144 more starts. DFT relaxed 4 of the proposed structures.", "known_errors": ["Against 9 binding energies of H, O and small molecules on Ru, Rh and Ir, derived from measurements, the mean absolute error was 0.33 eV (29% of the mean size) in rev-vdW-DF2, 0.49 (43%) in r²SCAN+rVV10, 0.33 (29%) in optB88-vdW and 0.29 (25%) in RPBE. In rev-vdW-DF2, all of them were too strong. RPBE's error is mostly that of NH₃ and two alkanes, which it binds too weakly or not at all. In rev-vdW-DF2, 7 differences between them of over 0.2 eV (0.61 on average) were 25% off, and 100% had the right sign. So rev-vdW-DF2 missed our pass mark (0.2 eV and 25%, with differences under 50% off and 85% right in sign). Trends between faces are barely tested. No measured case had a halogen, a precursor or a large ligand, or was on Mo or a compound.", "A random 75 early fragments were searched again, about three times as hard and from another seed. In rev-vdW-DF2 that found a state over 0.1 eV lower (3% of a mean formation energy) in 6 of them, by at most 0.8 eV. The larger ones among them had had about 50 to 65 starts on PET-MAD, where later ones have 112."], "first_starts_that_became_something_else_on_PET-MAD": {"CF3C(O)CHC(O)CFO* + O*": 17, "cyclo[C(CF3)(O)CHC(O)CF(O)O]*": 9, "CF3C(O)CH(O)C(O)CFO*": 3, "cyclo[C(CF3)(O)CHC(O)C(O)O]* + F*": 2, "others": 6}, "formation_energy_eV": {"reaction": "4 H2O(g) + 5 CH4(g) + 4 HF(g) → CF3C(O)2CHC(O)CFO* + 15.5 H2(g)", "rev-vdW-DF2": 9.87, "r²SCAN+rVV10": 10.07, "optB88-vdW": 9.37, "RPBE": 13.29, "range": "3.92 eV, 37% of their mean size (0.70 eV without RPBE)", "signs": "agree"}, "in_rev-vdW-DF2": {"bonded": "O to 3 Cu; O to 2 Cu (×2)", "bonds_to_the_slab_Å": {"O5–Cu(s)": [1.99, 2.03, 2.12], "O9–Cu(s)": [1.99, 2.1], "O10–Cu(s)": [2.0, 2.08]}, "own_bonds_Å": {"O1–C2": 1.2, "C2–F3": 1.36, "C2–C4": 1.48, "C4–O5": 1.35, "C4–C6": 1.35, "C6–C8": 1.52, "C8–O9": 1.4, "C8–O10": 1.42, "C8–C11": 1.56, "C11–F12": 1.36, "C11–F13": 1.35, "C11–F14": 1.35}, "bader_charge_e": -1.88, "bader_charges_e": {"O1": -1.12, "C2": 1.54, "F3": -0.62, "C4": 0.57, "O5": -1.14, "C6": 0.01, "C8": 1.04, "O9": -1.05, "O10": -1.04, "C11": 1.74, "F12": -0.65, "F13": -0.63, "F14": -0.63}, "work_function_eV": {"clean": 5.04, "with_it": 5.42}, "d_band_centre_of_the_bonded_atoms_when_clean_eV": -2.45, "largest_move_of_a_slab_atom_Å": 0.16, "wavenumbers_cm-1": "37 43 56 58 79 89 97 109 184 223 249 263 271 294 346 377 390 433 456 515 521 535 593 623 632 707 728 794 805 856 888 976 1032 1098 1107 1114 1179 1238 1313 1596 1728 3129", "poses_and_their_eV_above_it_on_the_structures_mesh": [["O to 3 Cu; O to 2 Cu (×2)", 0.0], ["O to 3 Cu; O to 2 Cu (×2)", 0.02]], "structure_Å": "O1 0.00 0.00 2.78; C2 0.87 0.65 3.29; F3 0.88 0.86 4.63; C4 2.00 1.30 2.58; O5 1.98 1.07 1.25; C6 2.93 2.08 3.17; H7 2.87 2.25 4.25; C8 4.06 2.72 2.39; O9 4.73 1.75 1.62; O10 3.59 3.80 1.60; C11 5.09 3.32 3.41; F12 6.13 3.92 2.78; F13 5.60 2.35 4.20; F14 4.50 4.24 4.20; Cu(s) 2.15 -0.52 0.00; Cu(s) 0.73 1.90 -0.05; Cu(s) 3.48 1.76 -0.07; Cu(s) 6.02 1.88 0.11; Cu(s) 2.15 4.06 0.13; Cu(s) 4.75 4.15 0.01"}, "run_times": ["a search for a fragment's poses with the learned potential PET-MAD (114 atoms): 1,443 s on 16 vCPUs (AMD EPYC).", "relaxations with a learned potential, and not DFT (114 atoms): 60 s on one shared H100.", "rev-vdW-DF2 relaxation of a slab, 5 runs (100 to 114 atoms): 52 to 897 s each on 16 vCPUs (AMD EPYC, Intel Xeon).", "rev-vdW-DF2 single point on a slab, with a search for lower electronic states, 3 runs (100 to 114 atoms): 39 to 812 s each on 16 vCPUs (AMD EPYC, Intel Xeon).", "r²SCAN+rVV10 single point on a slab, with a search for lower electronic states, 2 runs (100 to 114 atoms): 264 to 312 s each on 16 vCPUs (AMD EPYC).", "optB88-vdW single point on a slab, with a search for lower electronic states, 2 runs (100 to 114 atoms): 129 to 194 s each on 16 vCPUs (AMD EPYC, Intel Xeon).", "RPBE single point on a slab, with a search for lower electronic states, 2 runs (100 to 114 atoms): 118 to 131 s each on 16 vCPUs (Intel Xeon).", "rev-vdW-DF2 force constants of an adsorbate by finite differences in the DFT code, 3 runs (114 atoms): 923 to 2,369 s each on 16 vCPUs (AMD EPYC, Intel Xeon)."]}